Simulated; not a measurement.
{"material": "amorphous SiO₂/largely crystalline HfO₂ with an oxide layer of Pa", "family": "dipole layers between amorphous silica and largely crystalline hafnia", "design": {"dopant": "Pa", "codopant": null, "share": 50}, "added_cations_1e14_per_cm2": {"Pa": 7.26}, "method": "Learned potentials made this structure. NEP89 quenched the two films, and PET-MAD relaxed them, and then, with every mass set to 25 u, melted the middle of the stack at 5000 K, held it at 3200 K for 4.5 ps, cooled it to 1400 K in 9 ps and then to 100 K, and relaxed it. r²SCAN at 500 eV (PAW, Γ point, dipole correction) then relaxed it for up to 12 steps, towards 0.12 eV/Å. Atoms tagged 0 stayed where the potentials put them, and those tagged 2 moved as one body. The undoped stacks' and crystalline oxides' values were calculated beforehand in the DFT code, with the same PAW files. A threshold shift is the vacuum step of a blank, which is the same stack with a layer of HfO₂, less this stack's.", "check_against_measurements": "This method missed its check: for six elements, differences between mean shifts were 0.32 V off, where 0.25 was allowed and predicting no change gives 0.44. That supports a large change's direction, and not its size. The other quantities are unchecked. No measured shift was compared for Pa.", "limits": "There is no silicon channel, gate metal or fixed charge, and the layer was put at the interface by hand. The potentials have no explicit long-range electrostatics. PET-MAD's energies favour large dipoles more than r²SCAN's do, so it probably exaggerates differences between layers. The slab's free faces can set its gap. The melt's height is fixed by an assumed volume for each oxide, which the added thickness mostly repeats.", "note": "This is one small glass. Its step scatters from glass to glass by 0.6 to 1.2 V, depending on the layer, so only the mean of many is a prediction. A state's shares are as the DFT code divides it among the atoms, and another division would give other shares.", "zero_of_the_shifts": "The blank only adds HfO₂ to HfO₂, which should shift nothing, yet its vacuum step lies 0.26 ± 0.05 V from that of the stack with no layer, for an unknown cause. So the zero of these shifts is unsure by about that much, and those from the blank were mostly more negative than the measured ones.", "threshold_shift_of_all_cells_V": {"mean": -0.263, "standard_error": 0.056, "cells": 127, "mean_from_the_stack_with_no_layer": 0.001}, "r2SCAN": {"vacuum_step_hafnia_less_silica_eV": -0.371, "slab_gap_eV": 3.147, "highest_filled_state_shares": {"Si": 0.0, "O": 0.94, "Hf": 0.05, "Pa": 0.01}, "lowest_empty_state_shares": {"Si": 0.0, "O": 0.09, "Hf": 0.0, "Pa": 0.9}, "threshold_shift_V": -1.157, "largest_force_left_eV_per_angstrom": 0.073, "dopants": {"Pa": {"effective_coordination_number": 5.35, "oxygen_bond_angstrom": 2.169, "share_of_its_oxygens_on_Si": 0.42, "share_of_its_oxygens_on_Hf": 0.44}}, "Si_O_Si_bridges": 38, "oxygens_on_one_Si": 19, "O_O_bonds": 0}, "structure_from_the_learned_potentials": {"cell_angstrom": [10.5, 10.5, 30.0], "elements": "Si O O O O O O O O O Si O Si O O Si Si Si O O O O Si O O O O O Si O O Si O O O Si Si O O O O O O O O Si O Si O O Si Si Si O Si Si Si Si O O Si O O Si O O O Si O O Si O O O Hf Hf Hf O O Hf Hf O O O O Hf O O O Hf O O Hf O O O Hf O O Hf Hf Hf O Hf O O O O Hf O Hf O O O Hf Hf O O O O Hf O Hf O Hf O O O O Hf O O O O O O O Hf O O O O Hf Hf O O O O O O Pa Pa O Pa O O O O Pa O O O Pa O O O O Pa Pa O O Pa", "tags": "1011111110001011000010010010010011111100010010001011111110001100110001112112111111112222111212121212212112212222211121222121221212221121112112221111111111111111111111111111", "positions_angstrom": [[2.893, 4.275, 12.12], [1.604, 3.578, 8.737], [8.899, 1.585, 9.807], [4.129, 3.743, 11.227], [8.238, 5.317, 12.287], [8.115, 9.568, 9.773], [8.291, 9.791, 12.34], [4.221, 6.51, 10.921], [5.828, 9.736, 10.715], [5.848, 6.997, 9.1], [1.526, 3.075, 7.204], [8.261, 9.441, 5.473], [9.439, 8.72, 12.917], [1.726, 1.472, 7.139], [9.62, 7.504, 11.839], [1.714, 9.426, 11.993], [8.939, 3.014, 6.119], [4.393, 4.19, 7.146], [9.164, 0.213, 7.596], [5.529, 4.785, 6.088], [4.635, 1.429, 10.381], [5.599, 0.946, 6.302], [9.341, 0.075, 5.978], [0.402, 9.343, 12.973], [7.541, 5.536, 7.657], [2.897, 3.779, 6.54], [2.005, 8.901, 16.249], [0.413, 10.182, 5.716], [8.28, 0.438, 8.916], [1.457, 8.873, 10.461], [4.138, 5.215, 8.379], [7.196, 8.347, 6.105], [9.966, 4.453, 9.985], [7.053, 7.662, 11.554], [2.018, 0.524, 12.143], [1.252, 1.76, 12.915], [1.759, 8.104, 9.054], [0.832, 2.494, 16.909], [1.435, 9.415, 7.956], [3.192, 10.084, 6.068], [8.231, 4.339, 5.416], [5.41, 2.422, 16.445], [5.116, 2.912, 7.842], [6.744, 0.899, 8.631], [8.416, 6.562, 9.77], [7.1, 5.345, 6.098], [7.702, 2.66, 7.143], [7.386, 6.855, 8.601], [3.317, 7.72, 8.774], [7.171, 6.848, 5.417], [5.181, 2.564, 11.519], [4.325, 6.551, 9.327], [7.072, 6.942, 17.809], [7.441, 4.252, 15.402], [5.244, 0.211, 9.604], [8.346, 6.634, 11.374], [7.317, 9.23, 11.166], [1.708, 10.411, 6.7], [7.702, 8.119, 7.634], [9.097, 1.572, 5.327], [2.489, 7.438, 15.78], [1.158, 5.96, 21.0], [4.488, 10.1, 8.297], [6.295, 1.896, 7.44], [1.098, 6.515, 9.086], [0.581, 1.38, 14.361], [5.653, 8.899, 6.123], [4.717, 10.113, 6.688], [10.487, 3.394, 6.63], [6.668, 2.949, 11.009], [0.992, 4.89, 9.663], [1.798, 4.851, 11.077], [4.713, 6.01, 24.672], [8.768, 9.197, 20.174], [10.239, 5.839, 19.403], [6.152, 9.513, 23.146], [10.438, 2.528, 18.829], [10.257, 10.192, 17.229], [2.709, 6.374, 17.058], [7.638, 0.601, 20.558], [2.392, 7.8, 20.47], [3.925, 7.556, 15.046], [6.791, 2.48, 20.979], [9.286, 3.932, 19.732], [2.271, 6.012, 24.621], [0.901, 2.512, 23.141], [9.964, 9.512, 24.672], [5.037, 0.763, 22.855], [3.665, 8.0, 18.823], [4.181, 6.043, 18.36], [6.466, 0.637, 18.957], [10.286, 7.762, 22.858], [5.026, 9.532, 19.125], [5.038, 7.761, 22.859], [6.334, 4.104, 18.979], [10.287, 4.263, 22.856], [10.446, 9.718, 19.235], [2.271, 2.512, 24.614], [6.331, 6.022, 21.059], [8.818, 4.26, 24.249], [6.155, 2.512, 23.151], [7.547, 4.429, 20.549], [9.964, 6.011, 24.672], [7.619, 7.582, 20.614], [1.127, 9.604, 20.967], [5.037, 4.261, 22.858], [2.313, 0.76, 22.659], [5.827, 6.089, 17.28], [0.902, 6.013, 23.146], [2.271, 9.516, 24.619], [3.565, 4.259, 24.247], [7.522, 2.514, 24.628], [7.565, 4.257, 22.665], [1.327, 0.796, 18.905], [2.523, 4.187, 20.468], [4.233, 2.508, 14.883], [7.565, 0.767, 22.665], [1.187, 2.517, 20.921], [7.564, 7.762, 22.664], [4.712, 9.511, 24.67], [3.565, 0.76, 24.244], [9.405, 1.061, 19.783], [6.152, 6.01, 23.148], [5.45, 9.436, 16.944], [3.566, 7.76, 24.248], [7.522, 9.515, 24.619], [6.343, 9.474, 21.006], [2.315, 4.263, 22.66], [8.99, 6.144, 21.032], [8.816, 7.761, 24.248], [9.966, 2.51, 24.669], [10.286, 0.761, 22.854], [8.14, 6.284, 18.839], [0.708, 7.768, 19.181], [4.713, 2.509, 24.673], [3.865, 0.714, 18.654], [8.837, 8.09, 14.265], [2.607, 0.85, 20.515], [7.522, 6.013, 24.621], [3.647, 9.586, 20.7], [7.809, 7.575, 16.535], [2.314, 7.761, 22.664], [0.902, 9.512, 23.144], [8.818, 0.761, 24.249], [2.366, 2.982, 13.047], [8.858, 2.51, 17.364], [3.249, 0.902, 15.347], [5.59, 9.128, 13.487], [10.202, 5.652, 17.259], [2.949, 3.855, 15.569], [1.205, 4.725, 16.232], [8.802, 3.151, 11.339], [3.629, 4.102, 18.53], [4.528, 7.228, 13.002], [3.793, 2.528, 20.59], [2.904, 8.533, 12.567], [1.346, 6.591, 15.013], [0.153, 2.388, 11.92], [5.184, 2.474, 18.593], [9.949, 4.308, 14.849], [1.142, 4.316, 18.936], [8.342, 2.428, 13.33], [8.3, 5.911, 14.8], [3.444, 5.339, 13.199], [6.443, 6.669, 14.221], [3.546, 5.999, 20.327], [7.686, 0.438, 15.369], [1.475, 0.431, 16.338], [6.555, 9.164, 15.31], [5.116, 2.165, 13.085], [6.439, 7.993, 18.912], [8.748, 2.352, 15.359]]}, "structure_after_r2SCAN": {"cell_angstrom": [10.5, 10.5, 30.0], "elements": "Si O O O O O O O O O Si O Si O O Si Si Si O O O O Si O O O O O Si O O Si O O O Si Si O O O O O O O O Si O Si O O Si Si Si O Si Si Si Si O O Si O O Si O O O Si O O Si O O O Hf Hf Hf O O Hf Hf O O O O Hf O O O Hf O O Hf O O O Hf O O Hf Hf Hf O Hf O O O O Hf O Hf O O O Hf Hf O O O O Hf O Hf O Hf O O O O Hf O O O O O O O Hf O O O O Hf Hf O O O O O O Pa Pa O Pa O O O O Pa O O O Pa O O O O Pa Pa O O Pa", "tags": "1011111110001011000010010010010011111100010010001011111110001100110001112112111111112222111212121212212112212222211121222121221212221121112112221111111111111111111111111111", "positions_angstrom": [[2.963, 4.309, 11.936], [1.604, 3.578, 8.737], [8.887, 1.607, 9.773], [4.117, 3.797, 10.932], [8.21, 5.322, 12.195], [8.142, 9.572, 9.777], [8.288, 9.791, 12.337], [4.159, 6.526, 10.866], [5.846, 9.77, 10.696], [5.848, 6.997, 9.1], [1.526, 3.075, 7.204], [8.261, 9.441, 5.473], [9.489, 8.767, 12.906], [1.726, 1.472, 7.139], [9.602, 7.5, 11.889], [1.754, 9.416, 11.877], [8.939, 3.014, 6.119], [4.393, 4.19, 7.146], [9.164, 0.213, 7.596], [5.529, 4.785, 6.088], [4.638, 1.46, 10.292], [5.599, 0.946, 6.302], [9.341, 0.075, 5.978], [0.463, 9.357, 12.887], [7.541, 5.536, 7.657], [2.897, 3.779, 6.54], [1.954, 8.972, 15.977], [0.413, 10.182, 5.716], [8.28, 0.438, 8.916], [1.407, 8.809, 10.397], [4.138, 5.215, 8.379], [7.196, 8.347, 6.105], [9.965, 4.535, 9.905], [7.042, 7.678, 11.497], [2.022, 0.525, 11.904], [1.275, 1.772, 12.662], [1.76, 8.089, 8.986], [0.423, 2.576, 16.541], [1.435, 9.415, 7.956], [3.192, 10.084, 6.068], [8.231, 4.339, 5.416], [5.109, 2.678, 16.237], [5.116, 2.912, 7.842], [6.744, 0.899, 8.631], [8.458, 6.625, 9.743], [7.1, 5.345, 6.098], [7.702, 2.66, 7.143], [7.386, 6.855, 8.601], [3.324, 7.73, 8.698], [7.171, 6.848, 5.417], [5.215, 2.677, 11.297], [4.314, 6.563, 9.282], [6.697, 6.953, 17.435], [7.459, 4.317, 15.169], [5.254, 0.222, 9.577], [8.344, 6.659, 11.343], [7.317, 9.247, 11.151], [1.708, 10.411, 6.7], [7.702, 8.119, 7.634], [9.097, 1.572, 5.327], [2.325, 7.457, 15.553], [0.778, 6.022, 20.538], [4.488, 10.1, 8.297], [6.295, 1.896, 7.44], [1.107, 6.514, 8.966], [0.585, 1.396, 14.098], [5.653, 8.899, 6.123], [4.717, 10.113, 6.688], [10.487, 3.394, 6.63], [6.682, 3.053, 10.748], [0.998, 4.928, 9.598], [1.791, 4.944, 11.023], [4.328, 6.108, 24.218], [8.314, 9.238, 19.449], [9.836, 5.936, 18.97], [5.767, 9.611, 22.691], [10.06, 2.589, 18.493], [10.11, 10.236, 16.72], [2.534, 6.367, 16.801], [7.275, 0.671, 20.093], [2.054, 7.86, 20.022], [3.75, 7.47, 14.788], [6.414, 2.582, 20.424], [8.924, 4.021, 19.371], [1.886, 6.11, 24.167], [0.517, 2.61, 22.686], [9.579, 9.61, 24.218], [4.652, 0.861, 22.4], [3.38, 7.999, 18.449], [4.064, 6.022, 18.136], [6.067, 0.738, 18.544], [9.901, 7.86, 22.403], [4.693, 9.585, 18.632], [4.653, 7.859, 22.404], [5.665, 4.459, 18.709], [9.902, 4.361, 22.402], [10.091, 9.76, 18.739], [1.886, 2.611, 24.159], [5.959, 6.152, 20.65], [8.433, 4.359, 23.795], [5.77, 2.61, 22.696], [7.155, 4.563, 20.102], [9.579, 6.11, 24.218], [7.254, 7.681, 20.201], [0.739, 9.681, 20.5], [4.652, 4.359, 22.404], [1.928, 0.858, 22.204], [5.516, 6.165, 16.736], [0.518, 6.111, 22.692], [1.887, 9.614, 24.164], [3.18, 4.358, 23.792], [7.138, 2.613, 24.174], [7.18, 4.356, 22.211], [0.984, 0.862, 18.466], [2.112, 4.289, 20.042], [4.08, 2.683, 14.562], [7.18, 0.866, 22.211], [0.795, 2.619, 20.455], [7.179, 7.86, 22.21], [4.328, 9.609, 24.215], [3.18, 0.858, 23.789], [9.101, 1.072, 19.438], [5.767, 6.109, 22.694], [5.349, 9.463, 16.583], [3.182, 7.858, 23.793], [7.137, 9.614, 24.164], [5.998, 9.557, 20.548], [1.93, 4.362, 22.205], [8.643, 6.275, 20.617], [8.432, 7.86, 23.794], [9.581, 2.609, 24.215], [9.901, 0.86, 22.4], [7.707, 6.217, 18.477], [0.37, 7.828, 18.727], [4.328, 2.608, 24.218], [3.492, 0.777, 18.188], [8.92, 8.268, 14.314], [2.229, 0.88, 20.082], [7.138, 6.111, 24.166], [3.278, 9.658, 20.242], [7.656, 7.702, 16.398], [1.93, 7.86, 22.209], [0.517, 9.61, 22.69], [8.433, 0.86, 23.794], [2.438, 2.958, 12.801], [8.474, 2.528, 17.169], [3.143, 1.035, 15.021], [5.539, 9.163, 13.335], [9.753, 5.783, 16.777], [2.695, 3.879, 15.308], [1.047, 4.766, 16.049], [8.813, 3.228, 11.226], [3.193, 4.162, 18.152], [4.583, 7.229, 12.908], [3.406, 2.579, 20.17], [2.98, 8.562, 12.424], [1.153, 6.629, 14.796], [0.189, 2.44, 11.694], [4.782, 2.581, 18.315], [9.931, 4.368, 14.569], [0.729, 4.439, 18.47], [8.34, 2.446, 13.094], [8.404, 6.01, 14.771], [3.64, 5.212, 13.089], [6.56, 6.865, 14.105], [3.198, 6.048, 20.019], [7.548, 0.632, 15.129], [1.411, 0.52, 16.052], [6.662, 9.254, 15.049], [5.164, 2.352, 12.874], [5.953, 7.882, 18.565], [8.688, 2.44, 15.162]]}, "run_times": ["melt and quench of 2 cells with the learned potential PET-MAD, 64 runs (172 atoms): 2,159 to 5,336 s each on 4 vCPUs (AMD EPYC, Intel Xeon).", "r²SCAN relaxation, 128 runs (172 atoms): 265 to 5,356 s each on 16 vCPUs (AMD EPYC, Intel Xeon).", "HSE06 single point, 4 runs (172 atoms): 489 to 1,378 s each on 16 vCPUs (AMD EPYC, Intel Xeon)."]}